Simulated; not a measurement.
{"formula": "BaRhAl4", "space_group": "Pmma", "property": "electric field gradients and quadrupole couplings", "method": {"name": "r²SCAN", "program": "dft", "known_error": "In our tests on 74 crystals, 83 quadrupole couplings of various elements lay typically 10% from the measured ones, and within 25% four times in five, though small ones can be far off."}, "notes": ["The gradients are for atoms at rest. Vzz is the tensor's principal value of largest size. A coupling is the size of eQVzz/h, for the isotope's tabulated quadrupole moment Q (Stone, IAEA, INDC(NDS)-0833, 2021). A site's number counts its element's sites in the structure's order."], "caution": "Some of these results are doubtful; see the notes after them.", "structure": {"cell": {"a": 7.948, "b": 4.148, "c": 7.856}, "sites": [["Ba", "2e", 0.25, 0, 0.4061], ["Rh", "2e", 0.25, 0, 0.8374], ["Al", "2a", 0, 0, 0], ["Al", "2f", 0.25, 0.5, 0.0577], ["Al", "4j", 0.0707, 0.5, 0.757]], "relaxed_in": "r²SCAN", "starting_structure": "a calculated one from the Alexandria database"}, "values": {"sites": {"Ba": {"Vzz_1e21_V_per_m2": -7.27, "asymmetry": 0.51, "isotope": "137Ba", "quadrupole_coupling_size_MHz": 41.5, "highest_NQR_line_MHz": 21.6}, "Rh": {"Vzz_1e21_V_per_m2": 3.61, "asymmetry": 0.46}, "Al1": {"Vzz_1e21_V_per_m2": -5.65, "asymmetry": 0.3, "Vzz_axis": "towards a neighbouring Rh", "isotope": "27Al", "quadrupole_coupling_size_MHz": 20.0, "highest_NQR_line_MHz": 5.9}, "Al2": {"Vzz_1e21_V_per_m2": -0.65, "asymmetry": 0.2, "Vzz_axis": "along c", "isotope": "27Al", "quadrupole_coupling_size_MHz": 2.32, "highest_NQR_line_MHz": 0.691}, "Al3": {"Vzz_1e21_V_per_m2": 2.36, "asymmetry": 0.79, "Vzz_axis": "at 82° to its shortest bond (to Rh)", "isotope": "27Al", "quadrupole_coupling_size_MHz": 8.36, "highest_NQR_line_MHz": 2.29}}}, "ground_state": {"method": "r²SCAN", "program": "dft", "energy_above_hull_meV_per_atom": 14, "magnetic_order": "none"}, "notes_on_the_results": {"notes": ["By Löwdin's projections, Al1's p orbital along the axis of Vzz holds 0.82 electrons, and the two across it 0.62 each on average; Al2's p orbital along the axis of Vzz holds 0.75 electrons, and the two across it 0.71 each on average; Al3's p orbital along the axis of Vzz holds 0.65 electrons, and the two across it 0.74 each on average. These counts move charge from anions to cations, so they compare only between sites with like neighbours, and to about 0.03 electron. In our tests such counts followed large changes of a gradient, but not always those of about 10%.", "At Ba and Rh, a coarser mesh of k-points may change the gradient by up to a quarter, or by 0.04 × 10²¹ V/m² where it is small."]}, "run_times": {"this_property": ["r²SCAN single point with electric field gradients, 2 runs (12 atoms): 9 s (350 k-points) and 12 s (728 k-points) on 16 vCPUs (AMD EPYC).", "r²SCAN single point (12 atoms, 350 k-points): 8 s on 16 vCPUs (AMD EPYC).", "Together these used 7.7 vCPU-minutes."]}}